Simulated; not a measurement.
{"material": "amorphous Si₅₄Al₄₆ oxynitride with 11% N", "family": "silicate glasses and oxynitrides", "design": {"base": "Si", "second": "Al", "second_percent": 46, "third": null, "third_percent": 0, "fourth": null, "fourth_percent": 0, "nitrogen": 11}, "nominal_atomic_percent": {"Al": 17.18, "N": 6.89, "O": 55.76, "Si": 20.17}, "method": "One cell of this glass, which learned potentials quenched from the melt and DFT then relaxed. One cell's values scatter about the glass's. Springs kept the hot anions from pairing. So fast a quench leaves more disorder than a real glass has, and the composition may really crystallise or unmix. VASP then calculated the cells in r²SCAN+rVV10 at one k-point, without spin. A cell counts as relaxed if no force is over 0.15 eV/Å. A learned potential proposes how the ions follow a strain or a field, and directions in which it slides are pinned. That can leave one cell's modulus a fifth too high. The moduli are Voigt's averages, an upper bound. Neighbours are counted within 1.32 times the cation's usual distance to its three nearest anions, and their means are over the cations. The mean bond length averages each kind of bond's median. The formation energy is from the elements' crystals and molecules, whose runs had their own cutoff and k-meshes, with no correction. The electrons' responses are plain r²SCAN's. The spectrum is of independent electrons on a finer mesh, with the empty bands raised by HSE06's shift. Tauc's line is fitted where α is 30,000 to 200,000 per cm, and no gap is given where it ends well below the cells' lowest transitions. The index is at 633 nm, from ε∞ in a finite field, with that spectrum's dispersion.", "check_against_measurements": {"summary": "Against measurements on dense films and bulk glasses of oxides and oxynitrides, this method's mean error, and its root-mean-square error in a change, were: density 1% low and 5% (45 cases); Young's modulus 18% low and 21% (29 cases); index 1% high and 3% (34 cases); dielectric constant κ 3% low and 37% (76 cases); Tauc gap 13% low and 23% (31 cases, and 1 with no value). Over amorphous materials of all sorts, they were 1% high and 2% for 50 bond lengths, and 1% high and 13% for 53 coordination numbers. No formation energy or thermal conductivity was compared.", "properties": {"density": {"bar": "met", "least_change_taken_as_resolved": "12%"}, "Young's modulus": {"bar": "missed, with an error in a change of 21% (23% among films), against a bar of 11% and 64% for predicting no change", "least_change_taken_as_resolved": "26%"}, "refractive index": {"bar": "missed, with an error in a change of 4.1% among films, against a bar of 3.5% and 19% for predicting no change", "least_change_taken_as_resolved": "7%"}, "dielectric constant κ": {"bar": "missed, with an error in a change of 37% (45% among films), against a bar of 15% and 90% for predicting no change", "least_change_taken_as_resolved": "45%"}, "Tauc gap": {"bar": "missed, with an error in a change of 23%, against a bar of 9% and 39% for predicting no change", "least_change_taken_as_resolved": "26%"}, "mean bond length": {"bar": "missed, with an error in a change of 2.7% among films, against a bar of 2% and 22% for predicting no change", "least_change_taken_as_resolved": "4%"}, "mean coordination number": {"bar": "missed, with an error in a change of 13% (15% among films), against a bar of 10% and 69% for predicting no change", "least_change_taken_as_resolved": "17%"}}}, "atoms_in_the_cell": {"Al": 17, "N": 7, "O": 55, "Si": 20}, "density_g_per_cm3": 2.806, "youngs_modulus_gpa": 123.584, "mean_coordination": 4.243, "mean_bond_length_angstrom": 1.733, "formation_energy_ev_per_atom": -2.795, "static_dielectric_constant": 6.448, "refractive_index": 1.636, "tauc_gap_ev": 6.066, "bulk_modulus_gpa": 89.22, "shear_modulus_gpa": 48.688, "electronic_dielectric_constant": 2.639, "hse06_gap_between_levels_at_gamma_ev": 5.369, "failures": [], "structure_from_the_learned_potential": {"cubic_cell_side_angstrom": 10.587, "positions_angstrom": {"Al": [[8.952, 0.133, 9.049], [7.24, 3.251, 8.277], [6.958, 7.308, 2.082], [0.841, 7.189, 5.807], [9.402, 2.282, 4.11], [9.507, 5.274, 4.808], [6.951, 1.085, 3.138], [10.53, 2.097, 7.436], [8.88, 8.212, 9.017], [4.546, 8.133, 1.399], [7.485, 1.112, 6.353], [6.709, 6.092, 8.514], [5.245, 4.762, 1.692], [2.123, 7.945, 0.927], [7.338, 10.17, 0.786], [2.647, 4.355, 3.563], [10.161, 8.371, 0.671]], "N": [[3.846, 1.12, 5.854], [2.121, 3.058, 4.777], [6.082, 1.778, 7.456], [5.291, 6.597, 2.408], [8.803, 9.421, 10.435], [0.958, 3.636, 7.435], [9.936, 4.69, 0.715]], "O": [[4.36, 0.743, 9.39], [8.485, 2.506, 0.105], [9.569, 7.0, 5.526], [4.42, 4.331, 3.199], [1.265, 7.538, 7.462], [8.094, 10.256, 7.368], [7.993, 7.525, 3.396], [2.968, 8.564, 2.445], [9.241, 9.421, 4.631], [4.291, 4.472, 0.317], [6.557, 1.25, 1.347], [2.02, 2.793, 9.625], [0.815, 5.45, 5.455], [5.496, 5.944, 5.156], [0.286, 2.126, 0.966], [6.233, 8.806, 1.302], [7.822, 1.644, 4.67], [3.701, 3.262, 7.566], [1.083, 8.513, 10.17], [0.935, 1.173, 6.274], [6.293, 10.314, 5.774], [3.39, 6.843, 0.452], [4.099, 9.156, 4.724], [9.646, 6.937, 9.903], [8.657, 2.243, 7.432], [7.211, 8.081, 5.824], [8.944, 2.94, 2.604], [2.239, 0.187, 4.048], [10.16, 9.247, 8.255], [5.176, 6.322, 9.21], [7.427, 7.724, 8.186], [7.104, 0.428, 9.624], [5.486, 3.352, 5.514], [3.707, 9.181, 0.185], [0.678, 6.991, 1.427], [5.367, 0.637, 3.609], [3.016, 6.037, 4.174], [10.473, 1.25, 9.064], [5.648, 9.58, 8.023], [6.654, 3.8, 1.597], [1.618, 4.577, 2.203], [6.246, 2.97, 9.689], [7.993, 5.007, 9.237], [7.828, 4.774, 4.992], [10.45, 9.284, 2.141], [2.408, 9.751, 8.429], [8.135, 10.45, 2.504], [10.321, 0.919, 3.662], [6.618, 4.744, 7.305], [10.044, 3.478, 5.232], [2.006, 0.461, 0.049], [9.958, 5.594, 3.203], [1.495, 8.326, 4.707], [7.7, 6.411, 0.815], [2.715, 5.244, 8.943]], "Si": [[1.009, 3.87, 5.769], [2.201, 1.353, 5.222], [4.854, 10.584, 4.983], [6.866, 9.123, 7.02], [2.619, 9.171, 3.978], [4.568, 5.94, 3.832], [6.396, 4.697, 5.657], [3.897, 5.692, 9.967], [9.637, 10.144, 3.21], [1.131, 8.739, 8.499], [8.803, 5.655, 10.512], [9.587, 3.083, 1.156], [6.886, 2.645, 0.52], [8.475, 8.018, 4.816], [3.167, 10.308, 9.779], [2.363, 3.762, 8.376], [4.687, 2.408, 6.605], [5.773, 0.529, 8.649], [0.32, 5.47, 1.946], [1.058, 1.678, 10.238]]}}, "structure_relaxed_by_dft": {"cubic_cell_side_angstrom": 10.575, "positions_angstrom": {"Al": [[8.949, 0.128, 9.043], [7.246, 3.254, 8.275], [6.957, 7.304, 2.065], [0.83, 7.184, 5.795], [9.384, 2.279, 4.112], [9.494, 5.269, 4.791], [6.936, 1.069, 3.137], [10.52, 2.083, 7.433], [8.879, 8.202, 8.998], [4.544, 8.122, 1.391], [7.476, 1.109, 6.351], [6.705, 6.079, 8.502], [5.235, 4.751, 1.688], [2.132, 7.953, 0.908], [7.339, 10.162, 0.777], [2.648, 4.344, 3.563], [10.154, 8.358, 0.668]], "N": [[3.84, 1.113, 5.856], [2.114, 3.056, 4.775], [6.075, 1.778, 7.454], [5.286, 6.591, 2.397], [8.803, 9.406, 10.423], [0.948, 3.628, 7.43], [9.944, 4.682, 0.702]], "O": [[4.357, 0.754, 9.406], [8.48, 2.506, 0.1], [9.551, 6.989, 5.523], [4.421, 4.326, 3.198], [1.275, 7.536, 7.442], [8.077, 10.246, 7.374], [7.965, 7.514, 3.4], [2.97, 8.555, 2.44], [9.222, 9.412, 4.636], [4.276, 4.452, 0.318], [6.556, 1.258, 1.352], [2.022, 2.788, 9.627], [0.816, 5.449, 5.447], [5.485, 5.942, 5.154], [0.286, 2.117, 0.985], [6.225, 8.802, 1.295], [7.807, 1.631, 4.667], [3.691, 3.266, 7.556], [1.082, 8.513, 10.145], [0.937, 1.163, 6.273], [6.279, 10.297, 5.78], [3.389, 6.828, 0.455], [4.083, 9.129, 4.734], [9.658, 6.924, 9.869], [8.65, 2.237, 7.431], [7.193, 8.067, 5.829], [8.936, 2.943, 2.609], [2.243, 0.188, 4.034], [10.15, 9.25, 8.231], [5.172, 6.3, 9.199], [7.415, 7.713, 8.184], [7.1, 0.43, 9.626], [5.478, 3.347, 5.508], [3.684, 9.153, 0.177], [0.689, 6.989, 1.407], [5.357, 0.61, 3.602], [3.009, 6.034, 4.169], [10.467, 1.248, 9.068], [5.632, 9.574, 8.033], [6.664, 3.821, 1.59], [1.625, 4.568, 2.198], [6.238, 2.973, 9.678], [7.989, 4.988, 9.222], [7.816, 4.768, 4.964], [10.444, 9.266, 2.143], [2.403, 9.767, 8.413], [8.133, 10.441, 2.499], [10.313, 0.918, 3.674], [6.627, 4.741, 7.289], [10.027, 3.479, 5.223], [2.004, 0.457, 0.07], [9.952, 5.6, 3.189], [1.47, 8.32, 4.685], [7.718, 6.427, 0.799], [2.7, 5.242, 8.933]], "Si": [[1.003, 3.87, 5.766], [2.2, 1.353, 5.214], [4.838, 10.561, 4.984], [6.847, 9.115, 7.021], [2.611, 9.158, 3.97], [4.563, 5.942, 3.823], [6.388, 4.691, 5.646], [3.887, 5.678, 9.956], [9.632, 10.132, 3.213], [1.131, 8.742, 8.476], [8.813, 5.649, 10.486], [9.579, 3.083, 1.159], [6.88, 2.65, 0.521], [8.455, 8.008, 4.819], [3.163, 10.303, 9.774], [2.35, 3.757, 8.37], [4.68, 2.403, 6.605], [5.768, 0.539, 8.656], [0.333, 5.469, 1.936], [1.06, 1.675, 10.243]]}}, "run_times": ["melt and quench on the learned potential PET-MAD-S 1.6 (with VASP's single points, to correct its pressure), 6 runs (99 to 102 atoms): 5,809 to 8,549 s each on 4 vCPUs (AMD EPYC).", "r²SCAN+rVV10 relaxation in VASP, 6 runs (99 to 102 atoms): 184 to 722 s each on 16 vCPUs (AMD EPYC, Intel Xeon).", "r²SCAN response to a field in VASP, 4 runs (99 atoms): 986 to 1,253 s each on 16 vCPUs (AMD EPYC).", "r²SCAN+rVV10 force constants in VASP, 4 runs (99 atoms): 358 to 582 s each on 16 vCPUs (AMD EPYC, Intel Xeon).", "r²SCAN+rVV10 elastic constants in VASP, 6 runs (99 to 102 atoms): 699 to 1,250 s each on 16 vCPUs (AMD EPYC, Intel Xeon).", "HSE06 levels in VASP, 4 runs (99 atoms): 75 to 199 s each on 16 vCPUs (AMD EPYC, Intel Xeon).", "r²SCAN optical spectrum in VASP, 4 runs (99 atoms): 374 to 767 s each on 16 vCPUs (AMD EPYC, Intel Xeon)."]}